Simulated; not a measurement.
{"formula": "CaYMg2Au4", "space_group": "P4/mmm", "property": "plasma frequency and Fermi velocity", "method": {"name": "r²SCAN", "program": "The DFT code and BoltzTraP2 26.3.1", "known_error": "In our tests on 28 metals, its plasma frequencies missed the measured ones by 13% in the median and were mostly too high, most of all in the magnets Fe and FeSn, at 1.7 and 2.6 times the measured."}, "notes": ["BoltzTraP2 interpolated the bands from 770 irreducible k-points. The sums over the Fermi surface are at 300 K, without spin–orbit coupling. The plasma frequency is Drude's, unscreened. All electrons are taken to have one mean free path λ, which isn't calculated. Correlations that make electrons heavier are left out."], "structure": {"cell": {"a": 4.872, "c": 6.959}, "sites": [["Ca", "1a", 0, 0, 0], ["Y", "1d", 0.5, 0.5, 0.5], ["Mg", "1b", 0, 0, 0.5], ["Mg", "1c", 0.5, 0.5, 0], ["Au", "4i", 0, 0.5, 0.2555]], "relaxed_in": "r²SCAN", "starting_structure": "a calculated one from the Open Quantum Materials Database"}, "values": {"plasma_frequency_eV": 6.26, "rms_fermi_velocity_1e5_m_per_s": 7.75, "resistivity_times_mean_free_path_1e-16_ohm_m2": 10.5, "lowest_plasma_frequency_eV": 6.2, "highest_plasma_frequency_eV": 6.37, "resistivity_times_mean_free_path_along_best_axis_1e-16_ohm_m2": 10.1, "resistivity_times_mean_free_path_along_worst_axis_1e-16_ohm_m2": 10.8}, "ground_state": {"method": "r²SCAN", "program": "dft", "energy_above_hull_meV_per_atom": 34, "magnetic_order": "none"}, "notes_on_the_results": {"notes": ["The plasma frequency is 6.20 eV in the ab plane and 6.37 along c, with a root mean square of 6.26. On their own k-mesh, these sums have 0.52 states per eV and atom at the Fermi level.", "The resistivity times λ is 10.8 × 10⁻¹⁶ Ω m² in the ab plane and 10.1 along c, with a harmonic mean of 10.5."]}, "run_times": {"this_property": ["r²SCAN single point with band energies, 2 runs (8 atoms, 256 k-points): 17 s (bands at 60 k-points) and 17 s (bands at 129 k-points) on 4 vCPUs (AMD EPYC).", "r²SCAN single point with band energies, 5 runs (8 atoms, 256 k-points): from 9 s (bands at 312 k-points) to 19 s (bands at 770 k-points) on 16 vCPUs (AMD EPYC), summing to 63 s.", "BoltzTraP2, band interpolation and Boltzmann transport, 4 runs (8 atoms, 6 bands): from 9 s (60 irreducible k-points) to 17 s (770 irreducible k-points) on 4 vCPUs (AMD EPYC), summing to 54 s.", "Together these used 23 vCPU-minutes."]}}